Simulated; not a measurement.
{"formula": "Hf4PS5", "space_group": "C2/m", "property": "relaxed structure and formation energy", "method": {"name": "r²SCAN", "program": "dft", "known_error": "On compounds other than oxides and halides in our tests, it missed measured formation enthalpies by 0.06 eV per atom and volumes by 1.6% on average. Its competing phases and elements may have used any of our builds. Put on one zero, their energies agreed within 0.13 meV per atom in nine of ten, but about one magnetic run in fifty ended in another state."}, "notes": ["A learned potential took the relaxation's first steps, and DFT finished it. No distortion of lower symmetry was looked for, except any that an order of spins or orbitals brings, so the crystal may be unstable against one.", "The values with spin–orbit coupling rest on a further run, with no atom moved. All the others leave it out.", "The hull is built from a list of measured and predicted phases of these elements, in the same method. Most of those were relaxed by a learned potential and then loosely by DFT, which in a few left the potential's cell as it was.", "In our tests the cohesive energies of 22 transition metals missed by 0.4 eV per atom on average, and a compound carries its elements' errors in proportion.", "The states at the Fermi level are averaged over about 0.1 eV.", "A label such as Hf1 counts that element's sites, in the structure's order.", "The formation energy is relative to hcp Hf, black P (measured enthalpies usually start from red P or else from white P, which lies higher) and orthorhombic S₈.", "Our list of phases has no other structure of this formula, so none was compared."], "structure": {"cell": {"a": 15.823, "b": 3.627, "c": 7.298, "beta": 102.59}, "sites": [["Hf", "4i", 0.1641, 0, 0.0882], ["Hf", "4i", 0.4988, 0, 0.757], ["P", "2a", 0, 0, 0], ["S", "2c", 0, 0, 0.5], ["S", "4i", 0.3308, 0, 0.167], ["S", "4i", 0.3346, 0, 0.671]], "relaxed_in": "r²SCAN", "before_relaxation": {"source": "a calculated one from the Alexandria database", "space_group": "C2/m", "cell": {"a": 15.839, "b": 3.629, "c": 7.34, "beta": 102.17}, "sites": [["Hf", "4i", 0.1644, 0, 0.0855], ["Hf", "4i", 0.499, 0, 0.7579], ["P", "2a", 0, 0, 0], ["S", "2c", 0, 0, 0.5], ["S", "4i", 0.3307, 0, 0.1692], ["S", "4i", 0.3351, 0, 0.6739]]}}, "values": {"formation_energy_eV_per_atom": -1.68, "energy_above_hull_meV_per_atom": 32, "cohesive_energy_eV_per_atom": 6.04, "band_gap_eV": 0.0, "states_at_fermi_level_per_eV_per_atom": 0.32, "unenhanced_sommerfeld_coefficient_mJ_per_K2_per_mol_of_atoms": 0.75, "density_g_per_cm3": 7.35, "volume_Å3_per_atom": 20.44, "magnetic_order": "none", "formation_energy_with_spin_orbit_eV_per_atom": -1.676, "band_gap_with_spin_orbit_eV": 0.0, "states_at_fermi_level_with_spin_orbit_per_eV_per_atom": 0.32, "dimensions_of_bonding": 3, "is_polar": false, "nearest_neighbours_Å": {"Hf–S": 2.52, "Hf–P": 2.53}, "neighbours": {"Hf1": "5 S (2 at 2.52, 1 at 2.57 and 2 at 2.61 Å) and 1 P at 2.54 Å [HfS₅P octahedron]", "Hf2": "2 P at 2.53 Å and 4 S (1 at 2.54, 2 at 2.61 and 1 at 2.63 Å) [HfP₂S₄ octahedron]", "P": "6 Hf (4 at 2.53 and 2 at 2.54 Å)", "S1": "4 Hf at 2.61 Å", "S2": "4 Hf (1 at 2.57, 2 at 2.61 and 1 at 2.63 Å)", "S3": "3 Hf (2 at 2.52 and 1 at 2.54 Å)"}, "shortest_distances_of_other_pairs_Å": {"Hf–Hf": 3.53}, "lowest_mixture_of_other_formulas": [{"formula": "Hf5S8", "space_group": "R-3m", "share_of_atoms": 0.65, "formation_energy_eV_per_atom": -1.776, "structure_is_by_analogy": true}, {"formula": "HfP", "space_group": "P6_3/mmc", "share_of_atoms": 0.2, "formation_energy_eV_per_atom": -1.437, "structure_is_from": "the Materials Project"}, {"formula": "HfS2", "space_group": "P-3m1", "share_of_atoms": 0.15, "formation_energy_eV_per_atom": -1.804, "structure_is_from": "the Materials Project"}], "energy_above_that_mixture_meV_per_atom": 32}, "notes_on_the_results": {"notes": ["Through its 1 P and 5 S, Hf1 shares edges with 8 Hf, and corners with 2 Hf (Hf–P/S–Hf 179 to 180°). Through its 2 P and 4 S, Hf2 shares edges with 8 Hf, and corners with 5 Hf (Hf–P/S–Hf 179 to 180°).", "No lower state came from starting with parallel spins."]}, "run_times": {"relaxation_and_ground_state": ["The learned potential PET-MAD, first guess at the structure, which DFT may not use (10 atoms): 12 s on 4 vCPUs (Intel Xeon).", "r²SCAN single point, 2 runs (10 atoms): 14 s (160 k-points, light settings) and 22 s (60 k-points, spin-polarised) on 4 vCPUs (AMD EPYC).", "r²SCAN single point, 3 runs (10 atoms): from 8 s (160 k-points, spin-polarised, light settings) to 15 s (480 k-points) on 16 vCPUs (AMD EPYC), summing to 34 s.", "r²SCAN relaxation, 2 runs (10 atoms, 5 steps): 14 s (200 k-points) and 27 s (480 k-points) on 16 vCPUs (AMD EPYC).", "r²SCAN single point with band energies (10 atoms, 240 k-points, bands at 282 k-points): 14 s on 16 vCPUs (AMD EPYC).", "r²SCAN single point with density of states (10 atoms, 96 k-points, 768-point k-mesh for the density of states): 14 s on 16 vCPUs (AMD EPYC).", "r²SCAN+SOC single point with density of states (10 atoms, 96 k-points, 768-point k-mesh for the density of states): 46 s on 16 vCPUs (AMD EPYC).", "Together these used 43 vCPU-minutes."]}}